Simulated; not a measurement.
{"formula": "CdThMo3O12", "space_group": "P6_3/m", "property": "lattice thermal conductivity", "of": {"temperature_K": 300}, "method": {"name": "the phonons' Boltzmann equation with three-phonon, four-phonon and isotope scattering, and wave-like tunnelling between branches, on forces from r²SCAN", "program": "The DFT code, and phono3py 4.13, with our own scripts for the force constants, the four-phonon rates and the isotopes' scattering", "known_error": "In our test of r²SCAN near 300 K on 44 crystals that are bonded in three dimensions, it lay typically 13% above single crystals' measured values and 50% above polycrystals', and one in ten was off by a factor of 2. Our first tests had four-phonon rates from the quartic constants alone. With this record's method, on r²SCAN's or r²SCAN+rVV10's forces from the DFT code, 68 crystals' conductivities near 300 K lay a median of 12% above their measured values, and missed them by a factor of 1.3 on average. Most of those have no molecular ion."}, "notes": ["The conductivity is a mean over directions, for the perfect lattice as it is at 0 K, whether or not that survives to this temperature.", "The force constants were fitted to the forces in 44 randomly displaced supercells, with Born charges found by perturbation theory with r²SCAN.", "The strongest bonds set the cubic forces' share, which says little of a loosely held atom.", "The carriers' medians are weighted by the heat that each mode carries, and that of the free path needn't be the product of the other two. These medians follow whichever modes still carry the heat, so more scattering can raise them.", "Branches are counted from the lowest at each wavevector.", "The phonons' mesh has 175 wavevectors, and a listed mode's share of the heat is that of all its equivalent wavevectors together. The modes nearest Γ also stand for the longer waves that the mesh misses, so their shares, and those of the lowest frequencies, depend on the mesh.", "Tunnelling between branches is in the conductivity, and is left out of the shares of the heat and of the medians.", "An element's sites are numbered in the order in which the structure lists them.", "Wavevectors q are in the reciprocal axes of the conventional cell.", "The vibrations are calculated without spin–orbit coupling, which can shift them with such heavy atoms.", "The remaining notes are on the crystal's structure and ground state.", "In a wide-gap oxide of Ti, V, Nb, Ta, Mo or W, the gap in r²SCAN is typically 0 to 15% below the measured edge of absorption, by our tests."], "values": {"conductivity_W_per_m_K": 1.6, "conductivity_by_axis_W_per_m_K": {"a": 1.4, "b": 1.4, "c": 2.0}, "isotopically_pure_conductivity_W_per_m_K": 1.6, "conductivity_in_100_nm_grains_W_per_m_K": 1.4, "conductivity_by_axis_within_one_100_nm_grain_W_per_m_K": {"a": 1.2, "b": 1.2, "c": 1.7}, "frequency_below_which_heat_is_carried_in_100_nm_grains_cm-1": {"50%": 45, "90%": 288}, "percent_of_heat_by_the_lowest_three_branches_in_100_nm_grains": 56, "lattice_thermal_diffusivity_mm2_per_s": 0.8, "isochoric_heat_capacity_MJ_per_m3_K": 2.0, "heat_carriers": {"median_free_path_nm": 13, "median_speed_km_per_s": 2.1, "median_lifetime_ps": 6.1, "percent_of_heat_capacity_that_carries_half_the_heat": 0.81}, "frequency_below_which_heat_is_carried_cm-1": {"50%": 40, "90%": 204}, "percent_of_heat_by_frequency_cm-1": {"0 to 50": 62, "50 to 100": 19, "100 to 150": 6, "150 to 200": 3, "200 to 250": 2, "250 to 300": 0, "300 to 350": 3, "over 350": 5}, "percent_of_heat_by_branch": {"1": 19, "2": 24, "3": 21, "4": 1, "5": 2, "6": 1, "7 to 102": 31}, "modes_that_carry_the_most_heat": [{"branch": 3, "at": "q = (1/5, 0, 0)", "equivalent_wavevectors": 6, "frequency_cm-1": 27, "speed_km_per_s": 3.3, "lifetime_ps": 18, "percent_of_heat": 8.5}, {"branch": 2, "at": "q = (1/5, 0, 0)", "equivalent_wavevectors": 6, "frequency_cm-1": 20, "speed_km_per_s": 2.5, "lifetime_ps": 30, "percent_of_heat": 7.9}, {"branch": 1, "at": "q = (1/5, 0, 1/7)", "equivalent_wavevectors": 12, "frequency_cm-1": 24, "speed_km_per_s": 2.1, "lifetime_ps": 19, "percent_of_heat": 6.3}, {"branch": 2, "at": "q = (1/5, 0, 1/7)", "equivalent_wavevectors": 12, "frequency_cm-1": 25, "speed_km_per_s": 2.3, "lifetime_ps": 11, "percent_of_heat": 4.5}, {"branch": 3, "at": "q = (0, 0, 1/7)", "equivalent_wavevectors": 2, "frequency_cm-1": 34, "speed_km_per_s": 4.4, "lifetime_ps": 16, "percent_of_heat": 4.4}, {"branch": 3, "at": "q = (1/5, 0, 1/7)", "equivalent_wavevectors": 12, "frequency_cm-1": 42, "speed_km_per_s": 3.4, "lifetime_ps": 4.3, "percent_of_heat": 3.7}, {"branch": 2, "at": "q = (1/5, 1/5, 1/7)", "equivalent_wavevectors": 12, "frequency_cm-1": 35, "speed_km_per_s": 2.2, "lifetime_ps": 9.4, "percent_of_heat": 2.8}, {"branch": 1, "at": "q = (1/5, 0, 0)", "equivalent_wavevectors": 6, "frequency_cm-1": 17, "speed_km_per_s": 2.1, "lifetime_ps": 13, "percent_of_heat": 2.5}], "heat_capacity_weighted_anharmonic_linewidth_percent_of_frequency": 3.6, "cubic_forces_at_classical_thermal_displacements_percent_of_harmonic": 14, "four_phonon_percent_of_heat_carrying_phonons_scattering": 7, "tunnelling_percent_of_conductivity": 29}, "structure": {"cell": {"a": 9.832, "c": 6.359}, "sites": [["Cd", "2b", 0, 0, 0], ["Th", "2c", "1/3", "2/3", 0.25], ["Mo", "6h", 0.3879, 0.0973, 0.25], ["O", "6h", 0.0487, 0.4887, 0.25], ["O", "6h", 0.1783, 0.0176, 0.25], ["O", "12i", 0.2152, 0.7478, 0.5255]], "relaxed_in": "r²SCAN", "starting_structure": "a measured one from the Crystallography Open Database"}, "ground_state": {"method": "r²SCAN", "program": "dft", "energy_above_hull_meV_per_atom": 0, "magnetic_order": "none"}, "notes_on_the_results": {"notes": ["The isotopes' scattering is by Tamura's formula, with each atom's density of modes from our own sum over 9,803 wavevectors, in place of phono3py's widths.", "The four-phonon rates are our own sum of the golden rule. Beside the quartic constants, their amplitude has the cubic ones in second order, which cancel much of the quartic term where stiff bonds swing.", "Resonances, which the three-phonon rates already count, are subtracted from the four-phonon ones, and a rate that then falls below zero is set to zero.", "The conductivity would be 6% higher without four-phonon scattering, and unchanged in the relaxation-time approximation.", "Our own correction for the longest sound waves, which phono3py's mesh samples poorly, gives 12% of the conductivity.", "The grains' walls are taken to scatter every phonon. The conductivity in grains includes 0.47 W/(m K) of tunnelling, which was calculated again with the walls' scattering added to the modes' widths. The values by axis within one grain include tunnelling.", "Tunnelling isn't calculated again for the mean values without four-phonon scattering and with one isotope of each element, but is held at 0.47 W/(m K).", "By the fitted force constants, the lowest optical mode at Γ is 60 cm⁻¹, with 82% of its kinetic energy on O (65% on O3 and 15% on O1) and 18% on Mo; and the lowest mode of the waves that double the cell, at M, is 33 cm⁻¹, with 56% of its kinetic energy on O (40% on O3 and 13% on O1), 25% on Mo and 11% on Th. Under 40 cm⁻¹ the fit can be off by tens of cm⁻¹, and can hide a weak instability. A mode can be low because its atoms are heavy, so these shares needn't show which atom is held most loosely.", "A separate calculation of its harmonic spectrum, by frozen waves, found no imaginary mode at its own wavevectors."]}, "run_times": {"this_property": ["Drawing of randomly displaced supercells: 3 s on 4 vCPUs (AMD EPYC).", "r²SCAN single point, 46 runs: from 11 s (102 atoms, 2 k-points) to 49 s (170 atoms, 4 k-points) on 16 vCPUs, summing to 20 min.", "r²SCAN single point, 2 runs (102 atoms, 1 k-point): 28 s each on 4 vCPUs (AMD EPYC).", "r²SCAN DFPT permittivity and Born charges with their ground state (34 atoms, 36 k-points, further k-points of its own for the field's response): 19 s on 16 vCPUs (AMD EPYC).", "phono3py and our own script, phonon Boltzmann transport with three-phonon scattering and randomly sampled four-phonon processes, after a fit of force constants to given forces (34 atoms, 175 three-phonon q-points): 11 min on 16 vCPUs (AMD EPYC).", "Together these used 8.4 vCPU-hours."]}}